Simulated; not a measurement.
{"formula": "Sr2NBr", "space_group": "R-3m", "property": "Seebeck coefficient against doping and temperature", "of": {"carriers": "electrons"}, "method": {"name": "Boltzmann equation at a constant relaxation time, on r²SCAN's bands with spin–orbit coupling", "program": "The DFT code and BoltzTraP2 26.3.1", "known_error": "In our only tests with gaps over 1 eV in r²SCAN, on three oxides and TiCoSb, whose gaps reach 2.2 eV, it fell short of all 14 measured coefficients, typically by a third."}, "notes": ["BoltzTraP2 interpolated the bands from 177 k-points that symmetry leaves distinct, and misses further points near the edges by about 1 meV.", "Each mass is that of one parabolic band with as many electrons and the same conductivity or Seebeck coefficient.", "The values without an axis are for grains of all orientations side by side.", "While one sign of carrier conducts, the coefficient depends on how the relaxation time changes with energy, and not on its length. The second set of values has scattering in proportion to the density of states, which in doped crystals missed measurements by more, nearly always falling short, and sometimes had the wrong sign.", "The highest power factor is sought among the dopings of 10¹⁷ to 10²¹ per cm³ that give the coefficient the carriers' own sign, and leave the Fermi level within 0.5 eV of the gap.", "Doping only moves the Fermi level in the static crystal's bands, which is crude at 10²¹ per cm³. Phonon drag and polarons are left out, and whether the crystal can be so doped or so heated isn't calculated.", "The remaining notes are on the crystal's structure and ground state.", "The gap in r²SCAN is typically 20 to 30% too narrow, by our tests."], "structure": {"cell": {"a": 3.932, "c": 21.985}, "sites": [["Sr", "6c", 0, 0, 0.2728], ["N", "3a", 0, 0, 0], ["Br", "3b", 0, 0, 0.5]], "relaxed_in": "r²SCAN", "starting_structure": "a measured one from the Crystallography Open Database"}, "values": {"net_doping_per_cm3": [1e+18, 1e+19, 1e+20, 1e+21], "seebeck_coefficient_microvolt_per_K": {"300 K": [-527, -330, -150, -43], "600 K": [-621, -423, -232, -83], "900 K": [-677, -479, -284, -116]}, "seebeck_coefficient_with_scattering_by_density_of_states_microvolt_per_K": {"300 K": [-476, -282, -111, -24], "600 K": [-568, -371, -183, -48], "900 K": [-621, -423, -230, -72]}, "seebeck_coefficient_by_axis_microvolt_per_K": {"a": {"300 K": [-527, -331, -150, -43], "600 K": [-621, -423, -232, -83], "900 K": [-677, -479, -285, -117]}, "c": {"300 K": [-527, -330, -149, -43], "600 K": [-620, -422, -231, -81], "900 K": [-675, -477, -283, -113]}}, "conductivity_over_relaxation_time_1e18_per_ohm_m_s": {"300 K": [0.051, 0.51, 5.0, 47], "600 K": [0.05, 0.5, 4.9, 47], "900 K": [0.048, 0.48, 4.8, 46]}, "conductivity_over_relaxation_time_by_axis_1e18_per_ohm_m_s": {"a": {"300 K": [0.052, 0.52, 5.2, 49], "600 K": [0.051, 0.51, 5.1, 48], "900 K": [0.05, 0.5, 5.0, 47]}, "c": {"300 K": [0.049, 0.49, 4.8, 45], "600 K": [0.047, 0.47, 4.7, 44], "900 K": [0.046, 0.46, 4.5, 42]}}, "fermi_level_above_the_conduction_band_bottom_eV": {"300 K": [-0.09, -0.03, 0.05, 0.26], "600 K": [-0.24, -0.12, 0.01, 0.25], "900 K": [-0.41, -0.23, -0.04, 0.23]}, "conductivity_mass_in_electron_masses": {"300 K": [0.55, 0.55, 0.56, 0.59], "600 K": [0.57, 0.57, 0.57, 0.6], "900 K": [0.58, 0.58, 0.59, 0.62]}, "seebeck_mass_in_electron_masses": {"300 K": [1.3, 1.3, 1.3, 1.4], "600 K": [1.3, 1.3, 1.4, 1.4], "900 K": [1.4, 1.4, 1.4, 1.4]}, "highest_power_factor_over_relaxation_time_1e10_W_per_m_K2_s": {"300 K": 11, "600 K": 34, "900 K": 62}, "doping_at_that_power_factor_per_cm3": {"300 K": 1e+20, "600 K": 5e+20, "900 K": 8e+20}, "seebeck_coefficient_at_that_power_factor_microvolt_per_K": {"300 K": -129, "600 K": -124, "900 K": -132}, "gap_of_these_bands_eV": 2.26}, "ground_state": {"method": "r²SCAN", "program": "dft", "energy_above_hull_meV_per_atom": 0, "magnetic_order": "none"}, "notes_on_the_results": {"notes": ["The bands have a gap of 2.26 eV, against a gap of 2.28 eV without spin–orbit coupling.", "Within 0.3 eV of their bottom, the conduction bands have minima at the zone-boundary point k = (0, 0.5, 1) (3 valleys) and at Γ (one valley, 0.14 eV higher). Here k is in the reciprocal axes of the conventional cell. Valleys with a barrier of under 15 meV between them count as one."]}, "run_times": {"this_property": ["r²SCAN+SOC single point with band energies, 2 runs (4 atoms, 108 k-points): 12 s (bands at 50 k-points) and 12 s (bands at 66 k-points) on 4 vCPUs (AMD EPYC).", "r²SCAN+SOC single point with band energies (4 atoms, 108 k-points, bands at 89 k-points): 6 s on 16 vCPUs (AMD EPYC).", "BoltzTraP2, band interpolation and Boltzmann transport (4 atoms, 4 bands, 177 irreducible k-points): 5 s on 4 vCPUs (AMD EPYC).", "BoltzTraP2, band interpolation and search for valleys (4 atoms, 4 bands, 177 irreducible k-points): 3 s on 4 vCPUs (AMD EPYC).", "Together these used 3.7 vCPU-minutes."]}}